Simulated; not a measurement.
{"material": "Be₄B on InGaP₂(001)", "family": "metallic compounds on III–V and II–VI semiconductors", "design": {"semiconductor": "InGaP2", "face": "(001)", "contact": "Be4B"}, "name": "Be₄B on InGaP₂(001)", "semiconductor": "InGaP2", "semiconductor_face": "(001)", "contact": "Be4B", "contact_structure": "relaxed from COD 1511458", "contact_space_group": "P4/nmm", "spin": "none, so any magnetic order is left out", "terminating_element": null, "segregated_element": null, "method": "Periodic cells of alternating semiconductor and contact, each with two interfaces and its own orientation of the contact, which takes the strain. The learned potential PET-MAD chose each cell's endings and arrangement. Our DFT code then relaxed all but the semiconductor's middle in r²SCAN (PAW, 480 eV). A barrier joins r²SCAN's Fermi level to the bulk's HSE06 band edges through the electrostatic potential in that middle, with spin–orbit coupling in the valence edge. It and the interface energy are means of the cell's two interfaces. The interface energy is against the bulk semiconductor and the strained contact, whose strain energy is the learned potential's, at the chemical potentials given, which are in the middle of any range that is left free, and against the pure element for any added atoms. That with no reservoir has each cell at the potentials that favour it least, of those that the two crystals allow with the difference between the two mixed elements held as given. A relaxation has settled once its forces are under 0.12 eV/Å and the next step promises under 0.03 eV, or once they are under 0.35 eV/Å and two steps have gained under 0.03 eV.", "check_against_measurements": {"summary": "This method failed its comparison with measurements on such contacts. Against 47 published barriers of cleanly laid contacts on III–V crystals, nearly all pure metals and two on an antimony-covered face, it was 0.30 eV off (root mean square), and 0.19 eV too low on average. The difference between two contacts on one crystal was 0.22 eV off, which is worse than the 0.17 eV of predicting none, though the difference between two semiconductors under one metal did beat that. These compounds, the ordered alloys and interface energies are unchecked. So these values are this method's, and aren't known to be a real contact's.", "properties": {}}, "notes": ["every interface is clean and at 0 K; the search lets the outer 3 to 4 Å of each crystal mix, which for a reactive metal can take up most or all of the contact, as that may be only 11 Å thick", "the search is short and can miss the lowest arrangement, and the barriers have no image lowering or band bending", "the k-mesh is shifted to leave out the zone's centre, so states at a band's very edge aren't sampled; a negative barrier means that the Fermi level lies in the band, and its size is rough", "VASP supplied the band edges' small steps from the k-mesh to the true extrema, and the spin–orbit shift", "the two mixed elements' chemical potentials differ as the energies of formation of InP and GaP do, or as nearly as the contact allows", "InGaP₂ is an ordered crystal, which stands for the alloy with equal parts"], "caution": "Some of these results are doubtful; see the notes after them.", "electron_barrier_eV": 0.9, "hole_barrier_eV": 0.83, "hse06_band_gap_eV": 1.73, "interface_energy_J_per_m2": 0.75, "interface_energy_with_no_reservoir_J_per_m2": 0.99, "values_are": "means over the cells", "cells_without_a_result": 0, "barrier_standard_error_eV": 0.29, "barrier_standard_error_is": "from these cells' scatter", "chemical_potentials_against_the_elements_eV": {"In": -0.35, "Ga": -0.64, "P": -0.35, "Be": -0.01, "B": -0.04}, "cells": [{"contact_face": "(001)", "contact_strains_percent": [6.9, 6.9], "area_angstrom2": 64.1, "formula": "B25Be101Ga16In16P38", "electron_barrier_eV": 1.2, "hole_barrier_eV": 0.53, "interface_energy_J_per_m2": 0.6, "rough_electron_barriers_at_the_semiconductors_upper_and_lower_faces_from_the_field_in_its_middle_eV": [1.34, 1.05], "k_mesh": [4, 4, 1], "largest_force_eV_per_angstrom": 0.045, "relaxation_settled": true, "thickest_mixed_layer_angstrom": 0.0, "contact_atoms": 126, "contact_atoms_over_3.6_angstrom_from_the_semiconductors": 95, "structure_from_the_learned_potential": {"lattice_angstrom": [[8.004, 0.0, 0.0], [0.0, 8.004, 0.0], [0.005, 3.969, 42.444]], "species": ["Be", "Be", "Be", "Be", "Be", "Be", "Be", "Be", "Be", "Be", "B", "B", "B", "B", "B", "Be", "Be", "Be", "Be", "Be", "Be", "Be", "Be", "Be", "Be", "Be", "P", "P", "P", "P", "P", "In", "In", "In", "In", "P", "P", "P", "P", "Ga", "Ga", "Ga", "Ga", "P", "P", "P", "P", "In", "In", "In", "In", "P", "P", "P", "P", "Ga", "Ga", "Ga", "Ga", "P", "P", "P", "P", "In", "In", "In", "In", "P", "P", "P", "P", "Ga", "Ga", "Ga", "Ga", "P", "P", "P", "P", "In", "In", "In", "In", "P", "P", "P", "P", "Ga", "Ga", "Ga", "Ga", "P", "P", "P", "P", "P", "Be", "Be", "Be", "Be", "Be", "Be", "Be", "Be", "Be", "Be", "B", "B", "B", "B", "B", "Be", "Be", "Be", "Be", "Be", "Be", "Be", "Be", "Be", "Be", "Be", "Be", "Be", "Be", "Be", "Be", "Be", "Be", "Be", "Be", "Be", "Be", "Be", "Be", "Be", "Be", "Be", "Be", "Be", "Be", "B", "B", "B", "B", "B", "Be", "Be", "Be", "Be", "Be", "Be", "Be", "Be", "Be", "Be", "B", "B", "B", "B", "B", "Be", "Be", "Be", "Be", "Be", "Be", "Be", "Be", "Be", "Be", "Be", "Be", "Be", "Be", "Be", "Be", "Be", "Be", "Be", "Be", "Be", "Be", "Be", "Be", "Be", "Be", "Be", "Be", "Be", "Be", "B", "B", "B", "B", "B"], "cartesian_positions_angstrom": [[2.776, 6.458, -15.405], [5.194, 5.637, -15.398], [1.994, 4.02, -15.396], [1.212, 1.578, -15.401], [4.378, 3.188, -15.393], [5.999, 0.018, -15.395], [6.802, 2.404, -15.391], [7.617, 4.847, -15.382], [3.588, 0.809, -15.374], [0.41, 7.229, -15.369], [4.381, 7.266, -14.337], [7.612, 0.775, -14.331], [2.751, 2.367, -14.32], [1.235, 5.658, -14.31], [5.993, 4.02, -14.229], [2.884, 6.407, -13.242], [1.111, 1.628, -13.237], [5.108, 5.799, -13.236], [2.0, 4.012, -13.232], [4.205, 3.085, -13.21], [6.894, 2.265, -13.217], [5.998, 0.025, -13.209], [7.762, 4.932, -13.182], [3.587, 0.795, -13.134], [0.399, 7.232, -13.129], [5.925, 4.022, -12.172], [5.255, 1.629, -11.956], [6.733, 6.421, -11.952], [3.59, 4.777, -11.927], [0.437, 3.25, -11.91], [1.997, 0.005, -11.794], [1.747, 1.961, -10.029], [2.264, 6.072, -10.026], [6.161, 5.458, -9.706], [5.855, 2.564, -9.701], [0.236, 5.901, -8.369], [3.772, 2.112, -8.367], [4.126, 6.108, -8.312], [7.887, 1.905, -8.313], [0.014, -0.088, -7.04], [0.068, 3.93, -7.02], [3.989, 8.102, -7.039], [3.942, 4.082, -7.018], [6.004, -0.0, -5.734], [6.007, 4.002, -5.758], [2.002, 8.004, -5.712], [2.004, 4.002, -5.669], [6.003, 6.003, -4.164], [6.003, 2.001, -4.164], [2.001, 6.003, -4.164], [2.001, 2.001, -4.164], [8.004, 6.003, -2.616], [0.0, 2.001, -2.616], [4.002, 6.003, -2.616], [4.002, 2.001, -2.616], [0.0, 0.0, -1.308], [0.0, 4.002, -1.308], [4.002, 8.004, -1.308], [4.002, 4.002, -1.308], [6.003, 0.0, 0.0], [6.003, 4.002, 0.0], [2.001, 8.004, 0.0], [2.001, 4.002, 0.0], [6.003, 6.003, 1.549], [6.003, 2.001, 1.549], [2.001, 6.003, 1.549], [2.001, 2.001, 1.549], [8.004, 6.003, 3.098], [0.0, 2.001, 3.098], [4.002, 6.003, 3.098], [4.002, 2.001, 3.098], [0.0, 0.0, 4.406], [0.0, 4.002, 4.406], [4.002, 8.004, 4.406], [4.002, 4.002, 4.406], [6.004, -0.005, 5.752], [6.003, 3.998, 5.644], [2.002, 7.998, 5.721], [2.002, 3.997, 5.728], [5.836, 5.924, 7.25], [6.166, 2.073, 7.252], [1.798, 5.999, 7.3], [2.203, 1.993, 7.303], [3.822, 6.322, 8.779], [0.177, 1.666, 8.776], [7.789, 5.624, 8.866], [4.218, 2.363, 8.869], [7.261, 7.707, 9.96], [4.756, 0.278, 9.964], [3.944, 4.452, 10.178], [0.056, 3.533, 10.178], [1.999, 3.997, 11.755], [6.798, 2.489, 11.964], [5.206, 5.502, 11.962], [3.631, 0.73, 11.974], [0.37, 7.263, 11.978], [1.209, 5.597, 13.05], [2.788, 2.392, 13.051], [2.006, 7.99, 13.103], [5.176, 1.62, 13.13], [6.834, 6.363, 13.13], [4.369, 7.133, 13.144], [7.633, 0.858, 13.145], [0.393, 3.168, 13.199], [3.615, 4.819, 13.201], [5.998, 3.994, 13.217], [1.21, 1.614, 14.416], [2.796, 6.376, 14.416], [6.006, 7.997, 14.425], [4.391, 3.203, 14.431], [7.619, 4.787, 14.431], [2.796, 2.41, 15.296], [1.207, 5.583, 15.296], [2.0, 7.996, 15.306], [6.802, 6.397, 15.316], [5.204, 1.592, 15.318], [4.401, 7.191, 15.328], [7.608, 0.799, 15.328], [6.004, 3.994, 15.365], [0.411, 3.203, 15.363], [3.59, 4.786, 15.363], [1.224, 1.589, 16.473], [2.779, 6.399, 16.474], [6.003, 7.996, 16.473], [4.386, 3.166, 16.481], [7.62, 4.822, 16.481], [6.793, 2.378, 16.793], [3.588, 0.801, 16.788], [0.413, 7.187, 16.788], [5.214, 5.61, 16.793], [2.001, 3.994, 16.802], [5.196, 1.58, 17.936], [2.001, 7.994, 17.938], [6.812, 6.404, 17.936], [3.605, 4.792, 17.925], [0.398, 3.193, 17.926], [7.606, 0.786, 17.929], [4.399, 7.201, 17.929], [1.202, 5.597, 17.947], [6.002, 3.993, 17.923], [2.798, 2.389, 17.947], [6.803, 2.39, 18.867], [3.6, 0.786, 18.879], [0.403, 7.198, 18.879], [5.205, 5.595, 18.867], [2.002, 3.992, 18.878], [7.604, 0.79, 20.087], [4.399, 7.192, 20.088], [1.2, 5.59, 20.098], [6.002, 3.991, 20.084], [2.8, 2.391, 20.098], [5.204, 1.592, 20.091], [2.001, 7.994, 20.094], [6.802, 6.394, 20.091], [3.601, 4.792, 20.089], [0.401, 3.193, 20.089], [6.004, 7.992, 21.305], [2.802, 6.39, 21.31], [7.605, 4.791, 21.308], [4.404, 3.189, 21.308], [1.202, 1.59, 21.309], [5.199, 1.586, 22.246], [1.999, 7.991, 22.248], [6.804, 6.392, 22.245], [3.601, 4.789, 22.249], [0.398, 3.188, 22.248], [7.602, 0.79, 22.244], [4.403, 7.191, 22.245], [1.2, 5.592, 22.254], [6.002, 3.99, 22.245], [2.8, 2.388, 22.254], [6.003, 7.99, 23.386], [2.804, 6.392, 23.389], [7.599, 4.789, 23.388], [4.404, 3.187, 23.388], [1.194, 1.584, 23.389], [6.799, 2.386, 23.713], [3.602, 0.779, 23.713], [0.395, 7.2, 23.714], [5.206, 5.592, 23.712], [1.998, 3.988, 23.713], [5.201, 1.578, 24.864], [2.001, 7.988, 24.869], [6.805, 6.395, 24.867], [3.606, 4.79, 24.862], [0.395, 3.183, 24.865], [7.59, 0.786, 24.87], [4.408, 7.188, 24.865], [1.195, 5.592, 24.858], [5.999, 3.987, 24.865], [2.8, 2.382, 24.857], [6.796, 2.379, 25.761], [3.609, 0.776, 25.766], [0.392, 7.197, 25.768], [5.21, 5.596, 25.759], [2.0, 3.986, 25.743]]}, "structure_relaxed_in_r2scan": {"lattice_angstrom": [[8.004, 0.0, 0.0], [0.0, 8.004, 0.0], [0.006, 3.974, 42.435]], "species": ["Be", "Be", "Be", "Be", "Be", "Be", "Be", "Be", "Be", "Be", "B", "B", "B", "B", "B", "Be", "Be", "Be", "Be", "Be", "Be", "Be", "Be", "Be", "Be", "Be", "P", "P", "P", "P", "P", "In", "In", "In", "In", "P", "P", "P", "P", "Ga", "Ga", "Ga", "Ga", "P", "P", "P", "P", "In", "In", "In", "In", "P", "P", "P", "P", "Ga", "Ga", "Ga", "Ga", "P", "P", "P", "P", "In", "In", "In", "In", "P", "P", "P", "P", "Ga", "Ga", "Ga", "Ga", "P", "P", "P", "P", "In", "In", "In", "In", "P", "P", "P", "P", "Ga", "Ga", "Ga", "Ga", "P", "P", "P", "P", "P", "Be", "Be", "Be", "Be", "Be", "Be", "Be", "Be", "Be", "Be", "B", "B", "B", "B", "B", "Be", "Be", "Be", "Be", "Be", "Be", "Be", "Be", "Be", "Be", "Be", "Be", "Be", "Be", "Be", "Be", "Be", "Be", "Be", "Be", "Be", "Be", "Be", "Be", "Be", "Be", "Be", "Be", "Be", "Be", "B", "B", "B", "B", "B", "Be", "Be", "Be", "Be", "Be", "Be", "Be", "Be", "Be", "Be", "B", "B", "B", "B", "B", "Be", "Be", "Be", "Be", "Be", "Be", "Be", "Be", "Be", "Be", "Be", "Be", "Be", "Be", "Be", "Be", "Be", "Be", "Be", "Be", "Be", "Be", "Be", "Be", "Be", "Be", "Be", "Be", "Be", "Be", "B", "B", "B", "B", "B"], "cartesian_positions_angstrom": [[2.776, 6.452, -15.404], [5.197, 5.63, -15.387], [1.993, 4.017, -15.39], [1.212, 1.58, -15.4], [4.395, 3.202, -15.383], [5.999, 0.016, -15.383], [6.799, 2.405, -15.38], [7.601, 4.83, -15.375], [3.584, 0.802, -15.368], [0.409, 7.23, -15.364], [4.38, 7.251, -14.347], [7.614, 0.789, -14.339], [2.754, 2.372, -14.337], [1.234, 5.655, -14.33], [5.993, 4.019, -14.254], [2.878, 6.394, -13.251], [1.119, 1.637, -13.244], [5.102, 5.792, -13.228], [2.003, 4.011, -13.236], [4.219, 3.083, -13.214], [6.903, 2.273, -13.21], [6.002, 0.021, -13.205], [7.751, 4.927, -13.193], [3.596, 0.774, -13.144], [0.394, 7.254, -13.14], [5.931, 4.029, -12.177], [5.252, 1.624, -11.961], [6.74, 6.417, -11.958], [3.596, 4.77, -11.945], [0.431, 3.26, -11.929], [1.998, 0.004, -11.809], [1.753, 1.955, -10.04], [2.254, 6.058, -10.04], [6.153, 5.44, -9.683], [5.858, 2.579, -9.684], [0.241, 5.915, -8.372], [3.766, 2.094, -8.372], [4.107, 6.102, -8.324], [7.902, 1.907, -8.326], [0.014, -0.082, -7.04], [0.069, 3.938, -7.024], [3.987, 8.092, -7.04], [3.936, 4.07, -7.024], [6.003, 0.0, -5.736], [6.004, 4.003, -5.762], [2.001, 8.005, -5.713], [2.002, 4.002, -5.67], [6.003, 6.003, -4.164], [6.003, 2.001, -4.164], [2.001, 6.003, -4.164], [2.001, 2.001, -4.164], [8.004, 6.003, -2.616], [0.0, 2.001, -2.616], [4.002, 6.003, -2.616], [4.002, 2.001, -2.616], [0.0, 0.0, -1.308], [0.0, 4.002, -1.308], [4.002, 8.004, -1.308], [4.002, 4.002, -1.308], [6.003, 0.0, 0.0], [6.003, 4.002, 0.0], [2.001, 8.004, 0.0], [2.001, 4.002, 0.0], [6.003, 6.003, 1.549], [6.003, 2.001, 1.549], [2.001, 6.003, 1.549], [2.001, 2.001, 1.549], [8.004, 6.003, 3.098], [0.0, 2.001, 3.098], [4.002, 6.003, 3.098], [4.002, 2.001, 3.098], [0.0, 0.0, 4.406], [0.0, 4.002, 4.406], [4.002, 8.004, 4.406], [4.002, 4.002, 4.406], [6.003, -0.001, 5.768], [6.003, 4.0, 5.648], [2.001, 8.003, 5.725], [2.001, 4.0, 5.731], [5.838, 5.917, 7.258], [6.168, 2.084, 7.259], [1.8, 6.001, 7.296], [2.202, 1.999, 7.297], [3.82, 6.32, 8.774], [0.181, 1.677, 8.775], [7.8, 5.624, 8.867], [4.206, 2.371, 8.868], [7.258, 7.72, 9.946], [4.751, 0.273, 9.946], [3.95, 4.452, 10.18], [0.051, 3.542, 10.182], [2.001, 3.995, 11.77], [6.791, 2.482, 11.959], [5.217, 5.508, 11.958], [3.63, 0.728, 11.967], [0.375, 7.263, 11.966], [1.218, 5.606, 13.052], [2.782, 2.383, 13.052], [2.003, 7.995, 13.103], [5.171, 1.611, 13.132], [6.838, 6.378, 13.131], [4.364, 7.133, 13.145], [7.642, 0.856, 13.145], [0.372, 3.167, 13.204], [3.632, 4.823, 13.204], [6.002, 3.994, 13.215], [1.206, 1.612, 14.392], [2.798, 6.377, 14.392], [6.004, 7.997, 14.399], [4.391, 3.204, 14.404], [7.617, 4.785, 14.404], [2.796, 2.407, 15.283], [1.208, 5.581, 15.283], [2.002, 7.996, 15.295], [6.802, 6.396, 15.306], [5.207, 1.593, 15.306], [4.4, 7.188, 15.319], [7.609, 0.8, 15.319], [6.004, 3.994, 15.356], [0.417, 3.206, 15.354], [3.586, 4.783, 15.354], [1.226, 1.592, 16.476], [2.778, 6.396, 16.476], [6.004, 7.996, 16.475], [4.385, 3.167, 16.484], [7.623, 4.822, 16.483], [6.795, 2.381, 16.8], [3.591, 0.804, 16.793], [0.413, 7.183, 16.793], [5.213, 5.606, 16.8], [2.002, 3.994, 16.808], [5.196, 1.583, 17.951], [2.002, 7.995, 17.95], [6.811, 6.403, 17.951], [3.602, 4.794, 17.943], [0.402, 3.193, 17.943], [7.611, 0.787, 17.943], [4.397, 7.2, 17.943], [1.205, 5.599, 17.962], [6.004, 3.994, 17.938], [2.799, 2.388, 17.962], [6.803, 2.392, 18.887], [3.601, 0.787, 18.9], [0.403, 7.199, 18.9], [5.204, 5.594, 18.887], [2.002, 3.993, 18.901], [7.605, 0.788, 20.091], [4.401, 7.196, 20.091], [1.204, 5.592, 20.104], [6.003, 3.992, 20.089], [2.799, 2.39, 20.104], [5.202, 1.59, 20.095], [2.002, 7.994, 20.097], [6.804, 6.395, 20.095], [3.602, 4.791, 20.093], [0.401, 3.193, 20.093], [6.004, 7.993, 21.294], [2.801, 6.391, 21.299], [7.604, 4.792, 21.297], [4.403, 3.19, 21.297], [1.202, 1.591, 21.299], [5.203, 1.588, 22.242], [2.0, 7.992, 22.245], [6.803, 6.392, 22.242], [3.604, 4.792, 22.242], [0.397, 3.189, 22.242], [7.601, 0.793, 22.239], [4.405, 7.188, 22.239], [1.199, 5.596, 22.253], [6.003, 3.991, 22.239], [2.802, 2.385, 22.253], [6.004, 7.992, 23.392], [2.808, 6.395, 23.396], [7.6, 4.789, 23.396], [4.406, 3.192, 23.396], [1.193, 1.585, 23.396], [6.805, 2.391, 23.722], [3.606, 0.778, 23.722], [0.395, 7.202, 23.723], [5.203, 5.589, 23.722], [2.0, 3.99, 23.722], [5.203, 1.583, 24.872], [2.001, 7.992, 24.874], [6.803, 6.397, 24.875], [3.605, 4.793, 24.872], [0.396, 3.187, 24.875], [7.597, 0.79, 24.878], [4.408, 7.19, 24.874], [1.196, 5.594, 24.86], [6.003, 3.99, 24.877], [2.806, 2.386, 24.858], [6.799, 2.385, 25.796], [3.607, 0.782, 25.797], [0.395, 7.197, 25.798], [5.206, 5.595, 25.795], [2.001, 3.988, 25.779]]}}, {"contact_face": "(001)", "contact_strains_percent": [-5.5, -5.5], "area_angstrom2": 80.1, "formula": "B32Be113Ga20In21P47", "electron_barrier_eV": 0.61, "hole_barrier_eV": 1.12, "interface_energy_J_per_m2": 0.9, "rough_electron_barriers_at_the_semiconductors_upper_and_lower_faces_from_the_field_in_its_middle_eV": [0.49, 0.73], "k_mesh": [4, 4, 1], "largest_force_eV_per_angstrom": 0.078, "relaxation_settled": true, "thickest_mixed_layer_angstrom": 0.0, "contact_atoms": 145, "contact_atoms_over_3.6_angstrom_from_the_semiconductors": 96, "structure_from_the_learned_potential": {"lattice_angstrom": [[4.002, 8.004, 0.0], [-8.004, 4.002, 0.0], [0.934, 3.706, 38.296]], "species": ["Be", "Be", "Be", "Be", "Be", "Be", "Be", "Be", "Be", "Be", "Be", "Be", "Be", "Be", "Be", "Be", "B", "B", "B", "B", "B", "B", "B", "B", "Be", "Be", "Be", "Be", "Be", "Be", "Be", "Be", "Be", "Be", "Be", "Be", "Be", "Be", "Be", "Be", "Be", "P", "P", "P", "P", "P", "P", "In", "In", "In", "In", "In", "P", "P", "P", "P", "P", "Ga", "Ga", "Ga", "Ga", "Ga", "P", "P", "P", "P", "P", "In", "In", "In", "In", "In", "P", "P", "P", "P", "P", "Ga", "Ga", "Ga", "Ga", "Ga", "P", "P", "P", "P", "P", "In", "In", "In", "In", "In", "P", "P", "P", "P", "P", "Ga", "Ga", "Ga", "Ga", "Ga", "P", "P", "P", "P", "P", "In", "In", "In", "In", "In", "P", "P", "P", "P", "P", "Ga", "Ga", "Ga", "Ga", "In", "Ga", "P", "P", "P", "P", "P", "P", "Be", "Be", "Be", "Be", "Be", "Be", "Be", "Be", "Be", "Be", "Be", "Be", "Be", "Be", "Be", "Be", "B", "B", "B", "B", "B", "B", "B", "B", "Be", "Be", "Be", "Be", "Be", "Be", "Be", "Be", "Be", "Be", "Be", "Be", "Be", "Be", "Be", "Be", "B", "B", "B", "B", "B", "B", "B", "B", "Be", "Be", "Be", "Be", "Be", "Be", "Be", "Be", "Be", "Be", "Be", "Be", "Be", "Be", "Be", "Be", "Be", "Be", "Be", "Be", "Be", "Be", "Be", "Be", "Be", "Be", "Be", "Be", "Be", "Be", "Be", "Be", "Be", "Be", "Be", "Be", "Be", "Be", "Be", "Be", "Be", "Be", "Be", "Be", "Be", "Be", "Be", "Be", "B", "B", "B", "B", "B", "B", "B", "B"], "cartesian_positions_angstrom": [[2.036, 5.226, -15.699], [3.015, 7.223, -15.642], [0.023, 6.213, -15.642], [-1.973, 2.22, -15.638], [1.026, 8.218, -15.629], [0.019, 1.219, -15.627], [-3.976, 8.207, -15.618], [1.023, 3.221, -15.624], [-0.996, 4.213, -15.626], [-1.968, 7.215, -15.608], [-2.966, 10.235, -15.604], [-2.986, 5.214, -15.573], [-0.952, 9.253, -15.56], [-4.974, 6.213, -15.551], [-5.971, 4.223, -15.546], [-3.962, 3.236, -15.546], [1.522, 6.698, -14.54], [-5.487, 7.738, -14.508], [-1.461, 5.695, -14.49], [-0.477, 2.723, -14.496], [-3.543, 11.731, -14.471], [-3.432, 1.738, -14.419], [-4.47, 4.712, -14.392], [-2.45, 8.739, -14.386], [1.863, 5.176, -13.595], [-1.967, 2.368, -13.484], [-1.95, 7.145, -13.479], [-3.066, 10.303, -13.464], [-4.129, 8.392, -13.466], [1.147, 8.2, -13.462], [0.04, 6.204, -13.455], [1.026, 3.229, -13.438], [-0.042, 1.209, -13.446], [2.971, 7.091, -13.405], [-0.857, 4.251, -13.401], [-2.973, 5.259, -13.331], [-6.036, 4.247, -13.306], [-5.02, 6.244, -13.298], [-0.778, 9.143, -13.293], [-3.963, 3.244, -13.194], [-2.495, 8.762, -12.312], [-6.678, 5.757, -11.972], [-1.634, 10.652, -11.919], [-3.434, 6.958, -11.891], [-0.239, 7.524, -11.776], [-2.236, 3.766, -11.776], [2.01, 7.773, -11.452], [-1.891, 1.899, -10.016], [2.02, 5.549, -10.021], [-2.018, 5.797, -10.011], [-5.97, 6.705, -9.8], [-1.938, 10.174, -9.525], [0.005, 5.978, -8.416], [-4.077, 10.027, -8.326], [-3.992, 5.973, -8.352], [0.007, 2.061, -8.341], [-3.83, 1.995, -8.291], [-3.993, 4.034, -6.985], [-3.962, 7.975, -7.017], [-0.006, 0.06, -7.027], [-0.042, 4.036, -7.024], [0.004, 7.95, -7.049], [-6.012, 3.998, -5.723], [2.003, 4.002, -5.744], [1.997, 7.994, -5.728], [-2.003, 4.014, -5.692], [-1.977, 8.003, -5.722], [-2.001, 10.005, -4.164], [-6.003, 6.003, -4.164], [2.001, 6.003, -4.164], [-2.001, 2.001, -4.164], [-2.001, 6.003, -4.164], [0.0, 10.005, -2.616], [-4.002, 6.003, -2.616], [-4.002, 10.005, -2.616], [0.0, 2.001, -2.616], [0.0, 6.003, -2.616], [-4.002, 4.002, -1.308], [-4.002, 8.004, -1.308], [0.0, 0.0, -1.308], [0.0, 4.002, -1.308], [0.0, 8.004, -1.308], [-6.003, 4.002, 0.0], [2.001, 4.002, 0.0], [2.001, 8.004, 0.0], [-2.001, 4.002, 0.0], [-2.001, 8.004, 0.0], [-2.001, 10.005, 1.549], [-6.003, 6.003, 1.549], [2.001, 6.003, 1.549], [-2.001, 2.001, 1.549], [-2.001, 6.003, 1.549], [0.0, 10.005, 3.098], [-4.002, 6.003, 3.098], [-4.002, 10.005, 3.098], [0.0, 2.001, 3.098], [0.0, 6.003, 3.098], [-4.002, 4.002, 4.406], [-4.002, 8.004, 4.406], [0.0, 0.0, 4.406], [0.0, 4.002, 4.406], [0.0, 8.004, 4.406], [-5.995, 3.949, 5.662], [1.982, 4.056, 5.683], [1.952, 7.989, 5.739], [-1.989, 4.018, 5.799], [-1.948, 7.971, 5.742], [-6.014, 5.997, 7.075], [-1.926, 9.992, 7.247], [-2.07, 1.961, 7.305], [1.889, 6.002, 7.317], [-1.883, 6.039, 7.391], [-4.077, 6.262, 8.645], [-3.997, 9.968, 8.676], [0.058, 1.683, 8.653], [-4.023, 2.357, 8.93], [0.047, 5.66, 9.123], [-4.471, 8.106, 10.005], [-7.588, 3.818, 10.017], [-3.998, 4.484, 10.057], [-0.074, 3.458, 10.072], [-0.55, 9.122, 11.127], [0.634, 6.666, 11.311], [-5.7, 4.202, 11.594], [1.638, 3.648, 11.602], [-1.781, 2.757, 11.678], [-2.31, 5.108, 11.687], [3.021, 7.488, 11.765], [-3.179, 8.376, 11.825], [-6.038, 5.929, 13.032], [-4.05, 9.938, 13.149], [-0.08, 2.968, 13.218], [1.014, 4.955, 13.223], [-3.998, 4.89, 13.233], [-5.081, 2.922, 13.25], [-1.103, 0.988, 13.258], [-0.922, 5.918, 13.263], [-2.988, 6.861, 13.272], [-4.945, 7.943, 13.275], [-7.126, 3.917, 13.283], [-3.145, 1.94, 13.318], [-0.029, 7.924, 13.365], [-1.941, 8.965, 13.415], [1.903, 6.901, 13.45], [-2.042, 3.929, 13.455], [0.457, 1.462, 14.255], [-4.539, 6.387, 14.27], [-2.557, 10.447, 14.34], [-1.501, 7.4, 14.349], [2.483, 5.413, 14.351], [-0.486, 4.442, 14.351], [1.435, 8.455, 14.364], [-3.586, 3.417, 14.369], [-6.042, 5.927, 15.407], [-3.031, 6.913, 15.453], [-0.021, 2.926, 15.45], [-1.039, 0.939, 15.457], [-4.037, 9.931, 15.45], [-5.036, 7.906, 15.454], [-7.045, 3.949, 15.46], [-4.057, 4.931, 15.461], [0.982, 4.919, 15.487], [-1.01, 5.922, 15.497], [-5.061, 2.937, 15.494], [-3.066, 1.932, 15.514], [-0.038, 7.927, 15.537], [-2.054, 8.932, 15.521], [-2.035, 3.928, 15.523], [1.98, 6.925, 15.538], [-2.533, 5.427, 16.693], [-1.54, 2.425, 16.697], [1.468, 3.419, 16.685], [-5.546, 4.432, 16.687], [-0.549, 9.426, 16.729], [0.473, 6.428, 16.733], [3.468, 7.436, 16.696], [-3.539, 8.419, 16.685], [-3.037, 6.926, 17.63], [-2.038, 3.929, 17.648], [0.974, 4.918, 17.642], [-6.038, 5.927, 17.619], [-5.048, 2.934, 17.64], [-0.038, 7.929, 17.67], [-1.035, 0.929, 17.64], [-4.036, 9.926, 17.625], [-4.041, 4.927, 17.624], [-3.042, 1.925, 17.651], [-0.033, 2.926, 17.631], [-7.04, 3.929, 17.632], [-2.051, 8.921, 17.653], [-1.038, 5.925, 17.651], [1.975, 6.932, 17.659], [-5.035, 7.924, 17.622], [-2.552, 5.431, 18.967], [-1.536, 2.43, 18.965], [1.478, 3.42, 18.965], [-5.54, 4.435, 18.968], [-0.551, 9.439, 18.965], [0.468, 6.42, 18.963], [3.475, 7.424, 18.967], [-3.546, 8.424, 18.975], [-4.538, 6.429, 19.193], [-3.549, 3.438, 19.198], [-0.536, 4.423, 19.203], [0.476, 1.425, 19.202], [-2.545, 10.428, 19.201], [-1.555, 7.428, 19.213], [1.464, 8.428, 19.21], [2.478, 5.416, 19.203], [-3.05, 6.923, 20.553], [-2.048, 3.927, 20.518], [0.969, 4.921, 20.522], [-6.028, 5.928, 20.537], [-5.044, 2.929, 20.533], [-0.045, 7.925, 20.514], [-1.032, 0.922, 20.503], [-4.038, 9.925, 20.553], [-4.044, 4.934, 20.549], [-3.045, 1.934, 20.515], [-0.032, 2.923, 20.516], [-7.035, 3.919, 20.528], [-2.042, 8.933, 20.543], [-1.044, 5.925, 20.515], [1.97, 6.917, 20.52], [-5.034, 7.921, 20.555], [-4.536, 6.429, 21.516], [-3.543, 3.432, 21.479], [-0.544, 4.424, 21.447], [0.472, 1.421, 21.454], [-2.539, 10.427, 21.492], [-1.543, 7.425, 21.463], [1.459, 8.425, 21.432], [2.464, 5.42, 21.48]]}, "structure_relaxed_in_r2scan": {"lattice_angstrom": [[4.002, 8.004, 0.0], [-8.004, 4.002, 0.0], [0.945, 3.71, 38.276]], "species": ["Be", "Be", "Be", "Be", "Be", "Be", "Be", "Be", "Be", "Be", "Be", "Be", "Be", "Be", "Be", "Be", "B", "B", "B", "B", "B", "B", "B", "B", "Be", "Be", "Be", "Be", "Be", "Be", "Be", "Be", "Be", "Be", "Be", "Be", "Be", "Be", "Be", "Be", "Be", "P", "P", "P", "P", "P", "P", "In", "In", "In", "In", "In", "P", "P", "P", "P", "P", "Ga", "Ga", "Ga", "Ga", "Ga", "P", "P", "P", "P", "P", "In", "In", "In", "In", "In", "P", "P", "P", "P", "P", "Ga", "Ga", "Ga", "Ga", "Ga", "P", "P", "P", "P", "P", "In", "In", "In", "In", "In", "P", "P", "P", "P", "P", "Ga", "Ga", "Ga", "Ga", "Ga", "P", "P", "P", "P", "P", "In", "In", "In", "In", "In", "P", "P", "P", "P", "P", "Ga", "Ga", "Ga", "Ga", "In", "Ga", "P", "P", "P", "P", "P", "P", "Be", "Be", "Be", "Be", "Be", "Be", "Be", "Be", "Be", "Be", "Be", "Be", "Be", "Be", "Be", "Be", "B", "B", "B", "B", "B", "B", "B", "B", "Be", "Be", "Be", "Be", "Be", "Be", "Be", "Be", "Be", "Be", "Be", "Be", "Be", "Be", "Be", "Be", "B", "B", "B", "B", "B", "B", "B", "B", "Be", "Be", "Be", "Be", "Be", "Be", "Be", "Be", "Be", "Be", "Be", "Be", "Be", "Be", "Be", "Be", "Be", "Be", "Be", "Be", "Be", "Be", "Be", "Be", "Be", "Be", "Be", "Be", "Be", "Be", "Be", "Be", "Be", "Be", "Be", "Be", "Be", "Be", "Be", "Be", "Be", "Be", "Be", "Be", "Be", "Be", "Be", "Be", "B", "B", "B", "B", "B", "B", "B", "B"], "cartesian_positions_angstrom": [[2.026, 5.226, -15.672], [3.014, 7.221, -15.632], [0.004, 6.207, -15.615], [-1.973, 2.221, -15.619], [1.016, 8.222, -15.616], [0.019, 1.22, -15.617], [-3.97, 8.198, -15.601], [1.02, 3.225, -15.602], [-1.009, 4.213, -15.603], [-1.981, 7.215, -15.589], [-2.972, 10.236, -15.597], [-2.995, 5.211, -15.552], [-0.955, 9.25, -15.544], [-4.976, 6.201, -15.548], [-5.975, 4.226, -15.542], [-3.97, 3.236, -15.532], [1.505, 6.693, -14.532], [-5.487, 7.734, -14.502], [-1.477, 5.697, -14.476], [-0.48, 2.723, -14.489], [-3.547, 11.735, -14.477], [-3.432, 1.73, -14.398], [-4.482, 4.716, -14.388], [-2.451, 8.74, -14.384], [1.859, 5.175, -13.569], [-1.969, 2.38, -13.477], [-1.95, 7.146, -13.457], [-3.093, 10.31, -13.464], [-4.154, 8.436, -13.476], [1.118, 8.165, -13.457], [0.032, 6.187, -13.446], [1.025, 3.233, -13.434], [-0.027, 1.209, -13.434], [2.98, 7.057, -13.439], [-0.856, 4.245, -13.364], [-2.984, 5.282, -13.345], [-6.047, 4.24, -13.324], [-5.013, 6.264, -13.293], [-0.803, 9.149, -13.307], [-3.972, 3.252, -13.195], [-2.523, 8.776, -12.344], [-6.67, 5.757, -11.969], [-1.657, 10.659, -11.93], [-3.446, 6.992, -11.902], [-0.222, 7.535, -11.774], [-2.242, 3.77, -11.763], [2.034, 7.756, -11.46], [-1.886, 1.873, -10.031], [2.004, 5.517, -10.016], [-2.006, 5.827, -10.043], [-5.962, 6.702, -9.785], [-1.926, 10.215, -9.523], [-0.004, 5.98, -8.413], [-4.073, 10.028, -8.322], [-3.97, 5.973, -8.352], [0.011, 2.044, -8.339], [-3.816, 1.989, -8.29], [-3.987, 4.025, -6.992], [-3.956, 7.978, -7.019], [-0.004, 0.045, -7.027], [-0.042, 4.028, -7.035], [0.004, 7.95, -7.052], [-6.006, 3.998, -5.717], [2.001, 4.002, -5.738], [1.997, 7.995, -5.721], [-2.002, 4.012, -5.688], [-1.974, 8.007, -5.711], [-2.001, 10.005, -4.164], [-6.003, 6.003, -4.164], [2.001, 6.003, -4.164], [-2.001, 2.001, -4.164], [-2.001, 6.003, -4.164], [0.0, 10.005, -2.616], [-4.002, 6.003, -2.616], [-4.002, 10.005, -2.616], [0.0, 2.001, -2.616], [0.0, 6.003, -2.616], [-4.002, 4.002, -1.308], [-4.002, 8.004, -1.308], [0.0, 0.0, -1.308], [0.0, 4.002, -1.308], [0.0, 8.004, -1.308], [-6.003, 4.002, 0.0], [2.001, 4.002, 0.0], [2.001, 8.004, 0.0], [-2.001, 4.002, 0.0], [-2.001, 8.004, 0.0], [-2.001, 10.005, 1.549], [-6.003, 6.003, 1.549], [2.001, 6.003, 1.549], [-2.001, 2.001, 1.549], [-2.001, 6.003, 1.549], [0.0, 10.005, 3.098], [-4.002, 6.003, 3.098], [-4.002, 10.005, 3.098], [0.0, 2.001, 3.098], [0.0, 6.003, 3.098], [-4.002, 4.002, 4.406], [-4.002, 8.004, 4.406], [0.0, 0.0, 4.406], [0.0, 4.002, 4.406], [0.0, 8.004, 4.406], [-5.998, 3.956, 5.666], [1.986, 4.052, 5.686], [1.949, 7.976, 5.736], [-1.991, 4.016, 5.788], [-1.948, 7.987, 5.74], [-6.013, 5.996, 7.101], [-1.917, 10.003, 7.274], [-2.078, 1.952, 7.306], [1.882, 5.99, 7.34], [-1.886, 6.044, 7.385], [-4.069, 6.267, 8.656], [-3.999, 9.97, 8.699], [0.048, 1.684, 8.658], [-3.999, 2.384, 8.952], [0.01, 5.626, 9.123], [-4.501, 8.099, 10.026], [-7.564, 3.836, 10.032], [-3.892, 4.507, 10.104], [-0.164, 3.433, 10.118], [-0.477, 9.155, 11.156], [0.458, 6.624, 11.331], [-5.668, 4.217, 11.564], [1.621, 3.624, 11.575], [-1.699, 2.506, 11.75], [-2.35, 5.375, 11.749], [3.122, 7.402, 11.818], [-3.205, 8.451, 11.838], [-6.033, 5.926, 13.035], [-4.036, 9.936, 13.194], [-0.089, 2.93, 13.226], [1.009, 4.936, 13.198], [-3.974, 4.935, 13.231], [-5.076, 2.933, 13.224], [-1.069, 0.964, 13.222], [-0.937, 5.929, 13.282], [-2.998, 6.893, 13.236], [-4.94, 7.966, 13.261], [-7.142, 3.891, 13.259], [-3.118, 1.937, 13.299], [-0.033, 7.936, 13.366], [-1.921, 8.965, 13.388], [1.854, 6.901, 13.382], [-2.032, 3.928, 13.307], [0.474, 1.445, 14.266], [-4.547, 6.412, 14.268], [-2.537, 10.446, 14.332], [-1.504, 7.412, 14.349], [2.466, 5.421, 14.332], [-0.491, 4.426, 14.321], [1.44, 8.452, 14.35], [-3.571, 3.438, 14.323], [-6.036, 5.928, 15.404], [-3.033, 6.924, 15.431], [-0.018, 2.922, 15.443], [-1.033, 0.935, 15.431], [-4.038, 9.937, 15.434], [-5.044, 7.915, 15.441], [-7.033, 3.947, 15.44], [-4.059, 4.936, 15.444], [0.976, 4.921, 15.461], [-1.008, 5.917, 15.476], [-5.049, 2.94, 15.464], [-3.053, 1.943, 15.48], [-0.034, 7.93, 15.519], [-2.041, 8.94, 15.498], [-2.032, 3.927, 15.449], [1.979, 6.926, 15.496], [-2.537, 5.424, 16.656], [-1.534, 2.429, 16.659], [1.466, 3.422, 16.67], [-5.543, 4.433, 16.673], [-0.539, 9.436, 16.707], [0.472, 6.429, 16.71], [3.469, 7.438, 16.67], [-3.541, 8.428, 16.665], [-3.038, 6.925, 17.604], [-2.035, 3.93, 17.617], [0.967, 4.919, 17.624], [-6.039, 5.929, 17.612], [-5.044, 2.936, 17.622], [-0.036, 7.932, 17.645], [-1.029, 0.932, 17.62], [-4.038, 9.93, 17.61], [-4.036, 4.928, 17.61], [-3.033, 1.928, 17.627], [-0.034, 2.927, 17.62], [-7.037, 3.931, 17.621], [-2.043, 8.922, 17.626], [-1.04, 5.923, 17.625], [1.974, 6.934, 17.637], [-5.038, 7.93, 17.608], [-2.547, 5.429, 18.958], [-1.534, 2.43, 18.961], [1.477, 3.421, 18.956], [-5.534, 4.432, 18.954], [-0.54, 9.438, 18.951], [0.465, 6.424, 18.947], [3.476, 7.43, 18.954], [-3.544, 8.423, 18.955], [-4.534, 6.428, 19.182], [-3.539, 3.434, 19.181], [-0.54, 4.428, 19.18], [0.472, 1.426, 19.194], [-2.54, 10.428, 19.188], [-1.552, 7.429, 19.186], [1.468, 8.432, 19.195], [2.477, 5.422, 19.189], [-3.043, 6.93, 20.538], [-2.042, 3.928, 20.512], [0.969, 4.926, 20.512], [-6.024, 5.933, 20.526], [-5.036, 2.924, 20.522], [-0.046, 7.929, 20.505], [-1.033, 0.926, 20.505], [-4.032, 9.924, 20.535], [-4.039, 4.935, 20.54], [-3.042, 1.935, 20.513], [-0.033, 2.93, 20.509], [-7.029, 3.923, 20.519], [-2.04, 8.93, 20.528], [-1.049, 5.928, 20.51], [1.968, 6.921, 20.511], [-5.028, 7.924, 20.54], [-4.53, 6.431, 21.506], [-3.542, 3.434, 21.478], [-0.54, 4.432, 21.448], [0.477, 1.422, 21.44], [-2.535, 10.427, 21.48], [-1.542, 7.429, 21.469], [1.458, 8.423, 21.434], [2.469, 5.426, 21.47]]}}], "notes_on_the_results": {"notes": ["in cells 1 and 2 the two interfaces together are rich in the semiconductor's anions, as the search could choose among a face's endings and add atoms; a real contact with fewer to draw on could have another barrier", "the search could add or remove atoms at the chemical potentials given, as if from a reservoir, and the interface energy includes what that gained; had the two crystals been their only source, with pure elements left over or the alloy's proportions shifted, the same cells would give 0.99 J/m², or less if those elements reacted in turn", "along (001) this ordered alloy is a stack of pure planes, and the search tried only three of each face's four endings, so which parent compound's layer meets the contact, and a surplus of up to a plane, may come from that limit or from only a slight preference"]}, "run_times": ["structure search with the learned potential PET-MAD, 2 runs (196 to 233 atoms): 1,228 to 1,586 s each on 16 vCPUs (AMD EPYC).", "r²SCAN relaxation in our DFT code, 2 runs (196 to 233 atoms): 170 to 339 s each on 16 vCPUs (AMD EPYC).", "r²SCAN single point in our DFT code (196 atoms): 957 s on 16 vCPUs (Intel Xeon).", "r²SCAN single point in our DFT code (233 atoms): 283 s on 16 vCPUs (AMD EPYC)."]}